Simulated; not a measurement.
{"formula": "GaP", "space_group": "P6_3mc", "property": "elastic stiffness", "method": {"name": "r²SCAN, from the stresses under strains of about 1% with the atoms relaxed, at 0 K", "program": "dft", "known_error": "In our tests of r²SCAN on semiconductors and insulators without moments, the bulk modulus was typically 6% from the measured one (167 crystals), and the shear modulus 4%, mostly too high (57)."}, "notes": ["The constants are the independent ones, in Voigt's notation, with x along a and y in the plane of a and b.", "The first three moduli are a polycrystal's, as Hill's means of Reuss's and Voigt's bounds, and they give the sound speeds and the Debye temperature. The hydrostatic bulk modulus is a single crystal's, in the limit of zero pressure. The minimum conductivity is Cahill's estimate of what vibrations alone would carry in the same solid fully disordered, at high temperature, and isn't the crystal's.", "An elastically stable crystal can still have unstable vibrations.", "The remaining notes are on the crystal's structure and ground state.", "The gap in r²SCAN is typically 20 to 30% too narrow, by our tests."], "values": {"bulk_modulus_GPa": 87.4, "shear_modulus_GPa": 57.2, "young_modulus_GPa": 141, "poisson_ratio": 0.23, "elastically_stable": true, "elastic_constants_GPa": {"C11": 171, "C12": 53.7, "C13": 34.4, "C33": 200, "C44": 46.8}, "density_g_per_cm3": 4.13, "hydrostatic_bulk_modulus_GPa": 87.4, "bulk_modulus_bounds_GPa": [87.4, 87.4], "shear_modulus_bounds_GPa": [56.1, 58.4], "universal_anisotropy_index": 0.21, "bulk_over_shear_modulus": 1.53, "young_moduli_along_x_y_z_GPa": [151, 151, 189], "linear_compressibilities_along_x_y_z_per_TPa": [3.89, 3.89, 3.66], "longitudinal_sound_speed_km_per_s": 6.3, "transverse_sound_speed_km_per_s": 3.72, "mean_sound_speed_km_per_s": 4.12, "debye_temperature_K": 450, "minimum_lattice_thermal_conductivity_W_per_m_K": 1.0}, "measured": ["Measured on GaP (zincblende, F-43m): Debye temperature 456 K.", "Measured on GaP (zincblende, F-43m): Debye temperature 460 K (0 K).", "Measured on GaP (sphalerite, F-43m): Debye temperature 446 K.", "Measured on GaP (zincblende, F-43m): Poisson's ratio 0.307.", "Measured on GaP (F-43m): Poisson's ratio 0.31 (single crystal).", "Measured on GaP (F-43m): Young's modulus 142 GPa.", "Measured on GaP (zincblende, F-43m): Young's modulus 142.9 GPa (isotropic polycrystal average).", "Measured on GaP (F-43m): Young's modulus 139 GPa (polycrystal, 298 K).", "Measured on GaP (zincblende, F-43m): bulk modulus 88 GPa.", "Measured on GaP (zincblende, F-43m): bulk modulus 88.7 GPa.", "Measured on GaP (zinc blende, F-43m): density 4.138 g/cm³.", "Measured on GaP (zinc-blende, F-43m): density 4.129 g/cm³ (X-ray density from lattice constant).", "Measured on GaP (F-43m): density 4.13 g/cm³ (theoretical density).", "Measured on GaP (F-43m): longitudinal speed of sound 6.32 km/s (298 K).", "Measured on GaP (F-43m): longitudinal speed of sound 6.33 km/s.", "Measured on GaP (F-43m): shear modulus 55.3 GPa (isotropic average of measured elastic constants).", "Measured on GaP (F-43m): shear modulus 56.5 GPa.", "Measured on GaP (F-43m): transverse speed of sound 3.75 km/s."], "structure": {"cell": {"a": 3.843, "c": 6.334}, "sites": [["Ga", "2b", "1/3", "2/3", 0], ["P", "2b", "1/3", "2/3", 0.3739]], "relaxed_in": "r²SCAN", "starting_structure": "a calculated one from the Open Quantum Materials Database"}, "ground_state": {"method": "r²SCAN", "program": "dft", "energy_above_hull_meV_per_atom": 10, "magnetic_order": "none"}, "notes_on_the_results": {"notes": ["The remaining notes are on the crystal's structure and ground state.", "The crystal lies 10 meV per atom above another structure of this formula, a measured one (COD 9008846) in space group F-43m."]}, "run_times": {"this_property": ["r²SCAN relaxation in a fixed cell for the elastic constants, 4 runs (4 atoms, 320 k-points, 3 steps): 5 to 13 s each on 4 vCPUs (AMD EPYC), summing to 35 s."]}}